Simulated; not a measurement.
{"formula": "Ba4AuAsO", "space_group": "Cmcm", "property": "Mössbauer parameters", "of": {"nucleus": "197Au"}, "method": {"name": "r²SCAN+rVV10", "program": "dft", "known_error": "Those of linear gold(I) were 11 to 38% too small, and those of square-planar gold(III) up to 1.9 mm/s off, most of all where the measured one is near zero. These runs use the DFT code's usual PAW data, as the ground state did."}, "notes": ["The hyperfine field rests on the calculated magnetic order, leaves out its orbital and dipolar parts, which can be as large, and isn't given as a value. It has hardly been tested at this nucleus, and may be several times off.", "Spin–orbit coupling is left out, which can move the gradients at and beside Au. In our tests it moved some heavy elements' by next to nothing, and Bi's in Bi₂Se₃ by over half.", "The gradients are those of the magnetic state, whose order, uneven filling of the orbitals or slight distortion can give a site a gradient or an asymmetry that the structure's symmetry forbids.", "The line was fitted to shifts from −1.47 to +2.45 mm/s, so one outside that range may be further off.", "The remaining notes are on the crystal's structure and ground state.", "r²SCAN+rVV10 can give a metal moments that are too large, or that the real one lacks, and can choose the wrong order."], "structure": {"cell": {"a": 7.421, "b": 16.545, "c": 7.414}, "sites": [["Ba", "4c", 0, 0.0734, 0.25], ["Ba", "4c", 0, 0.4246, 0.25], ["Ba", "8d", 0.25, 0.25, 0], ["Au", "4c", 0, 0.6159, 0.25], ["As", "4c", 0, 0.8794, 0.25], ["O", "4c", 0, 0.2535, 0.25]], "relaxed_in": "r²SCAN+rVV10", "starting_structure": "a calculated one from the Alexandria database"}, "values": {"sites": {"Au": {"isomer_shift_mm_per_s": null, "quadrupole_splitting_mm_per_s": 3.82, "Vzz_1e21_V_per_m2": 35.9, "asymmetry": 0.13, "Vzz_axis": "along b (towards a neighbouring Ba)", "contact_hyperfine_field_T": null}}}, "ground_state": {"method": "r²SCAN+rVV10", "program": "dft", "energy_above_hull_meV_per_atom": 54, "magnetic_order": "antiferromagnetic"}, "notes_on_the_results": {"notes": ["The parameters are for atoms at rest. Velocities are for the γ ray of 77.3 keV. The splitting has the sign of eQVzz, for the ground level's tabulated quadrupole moment Q of +547 mb (Stone, IAEA, INDC(NDS)-0833, 2021).", "At Au the isomer shift comes out as +7.09 mm/s.", "At Au the calculation gives a contact hyperfine field of size 95.8 T.", "By Löwdin's projections in the DFT code, Au's d orbitals hold 9.70 electrons, and dxy + dx²−y² − (dxz + dyz)/2 − dz² is +0.01, with z along the axis of Vzz. These counts move charge from anions to cations, so they compare only between sites with like neighbours, and to about 0.03 electron. A positive imbalance makes Vzz more positive, but uneven p orbitals, which aren't counted, often outweigh it.", "The isomer shift is against a source in Pt, from the density at the nucleus by a straight line that is fitted to the measured shifts of 12 sites. It misses those by nearly a fifth of their range, so the shift isn't given as a value."]}, "run_times": {"this_property": ["r²SCAN+rVV10 single point with electric field gradients (28 atoms, 120 k-points, spin-polarised): 1.9 min on 16 vCPUs (Intel Xeon).", "r²SCAN+rVV10 single point with electric field gradients on a coarser k-mesh as a check (28 atoms, 60 k-points, spin-polarised): 2.0 min on 16 vCPUs (Intel Xeon).", "r²SCAN+rVV10 single point (28 atoms, 120 k-points, spin-polarised): 5.2 min on 16 vCPUs (AMD EPYC).", "Together these used 2.4 vCPU-hours."]}}